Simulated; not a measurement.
{"formula": "Sc2IrGa5", "space_group": "I4/mmm", "property": "electric field gradients and quadrupole couplings", "method": {"name": "r²SCAN", "program": "dft", "known_error": "These runs use's own PAW data, which differ from the ground state's."}, "notes": ["The gradients are for atoms at rest. Vzz is the tensor's principal value of largest size. A coupling is the size of eQVzz/h, for the isotope's tabulated quadrupole moment Q (Stone, IAEA, INDC(NDS)-0833, 2021). A site's number counts its element's sites in the structure's order.", "Spin–orbit coupling is left out, which can move the gradients at and beside Ir. In our tests it moved some heavy elements' by next to nothing, and Bi's in Bi₂Se₃ by over half."], "caution": "Some of these results are doubtful; see the notes after them.", "structure": {"cell": {"a": 5.654, "c": 8.107}, "sites": [["Sc", "4c", 0, 0.5, 0], ["Ir", "2a", 0, 0, 0], ["Ga", "2b", 0, 0, 0.5], ["Ga", "8f", 0.25, 0.25, 0.25]], "relaxed_in": "r²SCAN", "starting_structure": "a calculated one from the Alexandria database"}, "values": {"sites": {"Sc": {"Vzz_1e21_V_per_m2": -2.43, "asymmetry": 0.06, "isotope": "45Sc", "quadrupole_coupling_size_MHz": 12.9, "highest_NQR_line_MHz": 2.77}, "Ir": {"Vzz_1e21_V_per_m2": 3.34, "asymmetry": 0.0, "Vzz_axis": "along c", "isotope": "191Ir", "quadrupole_coupling_size_MHz": 65.8, "highest_NQR_line_MHz": 32.9}, "Ga1": {"Vzz_1e21_V_per_m2": 5.56, "asymmetry": 0.0, "isotope": "69Ga", "quadrupole_coupling_size_MHz": 23.0, "highest_NQR_line_MHz": 11.5}, "Ga2": {"Vzz_1e21_V_per_m2": 5.68, "asymmetry": 0.5, "isotope": "69Ga", "quadrupole_coupling_size_MHz": 23.5, "highest_NQR_line_MHz": 12.2}}}, "ground_state": {"method": "r²SCAN", "program": "dft", "energy_above_hull_meV_per_atom": 129, "magnetic_order": "none"}, "notes_on_the_results": {"notes": ["At Ir, a coarser mesh of k-points changes the gradient by 8%.", "By Löwdin's projections in the DFT code, Ir's d orbitals hold 8.08 electrons, and dxy + dx²−y² − (dxz + dyz)/2 − dz² is 0.00, with z along the axis of Vzz. These counts move charge from anions to cations, so they compare only between sites with like neighbours, and to about 0.03 electron. A positive imbalance makes Vzz more positive, but uneven p orbitals, which aren't counted, often outweigh it.", "The gradient at Ir is less sure than the known error says.", "At Sc, Ga1 and Ga2, a coarser mesh of k-points may change the gradient by up to a quarter, or by 0.04 × 10²¹ V/m² where it is small."]}, "run_times": {"this_property": ["r²SCAN single point with electric field gradients (8 atoms, 15×15×15 k-mesh): 40 s on 4 vCPUs (Intel Xeon).", "r²SCAN single point with electric field gradients on a coarser k-mesh as a check (8 atoms, 11×11×11 k-mesh): 15 s on 4 vCPUs (Intel Xeon).", "r²SCAN single point (8 atoms, 9×9×9 k-mesh): 30 s on 4 vCPUs (Intel Xeon).", "Together these used 5.7 vCPU-minutes."]}}